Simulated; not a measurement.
{"formula": "InAs", "space_group": "F-43m", "property": "sound speeds, the Debye temperature, and rough estimates of the thermal conductivity", "method": {"name": "Christoffel's equation for sound, starting from the crystal as relaxed in vdW-DF3-opt2", "program": "VASP 6.6.1", "run_in": "vdW-DF3-opt2", "by_quantity": ["Debye temperature, longitudinal speed of sound, transverse speed of sound: vdW-DF3-opt2, from the elastic constants"], "in_general": "The elastic constants, from strained cells in the ground state's own method, give the speeds and the Debye temperature. Cahill's model gives the conductivity of a glass, and Slack's formula a rough one for the crystal, with no scattering calculated and the anharmonicity guessed from Poisson's ratio. In our test on 51 measured crystals, with r²SCAN's elastic constants, Slack's was typically off by a factor of 2.6, either way. The ground state's own program gives the stresses. Our own scripts fit the elastic constants to them, and apply the published formulas."}, "structure": {"cell": {"a": 6.134}, "sites": [["In", "4a", 0, 0, 0], ["As", "4c", 0.25, 0.25, 0.25]], "relaxed_in": "vdW-DF3-opt2", "starting_structure": "a measured one from the Crystallography Open Database"}, "values": {"longitudinal_sound_speed_of_a_polycrystal_in_km/s": 3.95, "shear_sound_speed_of_a_polycrystal_in_km/s": 2.14, "Debye_mean_of_the_sound_speeds_in_km/s": 2.37, "highest_sound_speed_in_any_direction_in_km/s": 4.2, "lowest_sound_speed_in_any_direction_in_km/s": 1.72, "acoustic_impedance_of_a_polycrystal_in_MRayl": 21.5, "Debye_temperature_from_the_elastic_constants_in_K": 230, "least_lattice_thermal_conductivity_at_300_K_by_Cahill's_model_in_W/(m_K)": 0.47, "lattice_thermal_conductivity_at_300_K_by_Slack's_formula_in_W/(m_K)": null}, "notes_on_the_results": {"notes": ["Sound, from the elastic constants by VASP's vdW-DF3-opt2: in a polycrystal 3.95 km/s lengthwise and 2.14 in shear, from a bulk modulus of 51.6 GPa, a shear modulus of 25.1 GPa and a density of 5.46 g/cm³. Its acoustic impedance is 21.5 MRayl.", "The three waves' speeds in km/s are 3.66, 2.48 and 2.48 along a. Over all directions they range from 1.72 to 4.20.", "Debye temperature: 230 K, from a mean speed of 2.37 km/s, which is over the single crystal's directions and weights the slowest waves most.", "Cahill's model gives 0.47 W/(m K) at 300 K for the conductivity that its lattice would have as a glass, which is roughly the least that it could have.", "In vdW-DF3-opt2 it is a metal, whose electrons carry and scatter heat, so Slack's estimate is left out."]}, "run_times": {"this_calculation": ["The learned potential PET-OMat, finite-difference Hessian to precondition DFT's relaxation, 2 runs (2 atoms): 8 s each on 4 vCPUs (AMD EPYC).", "VASP, vdW-DF3-opt2 relaxation in a fixed cell for the elastic constants, 2 runs (2 atoms, 19×19×19 k-mesh, 3 steps): 5.8 to 5.9 min each on 16 vCPUs (AMD EPYC).", "Together these used 3.1 vCPU-hours."]}}